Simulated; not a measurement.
{"material": "amorphous InGaZnO₄", "defect": "Ni in place of In", "method": "These results are calculated by density functional theory, in the hybrid HSE06 unless a key names another functional. The film is modelled by 6 periodic cells, with no surface, which were chosen from 8 for a low energy and a wide gap. First the learned potential PET-MAD-S 1.6 quenched them from the melt at about 60 K/ps, with springs to keep hot anions from pairing. r²SCAN then aged each by keeping whichever of over 100 local disturbances lowered it, and r²SCAN+rVV10 relaxed it to zero stress. Plain r²SCAN then relaxed its atoms once more. Each site is a random In atom of a cell. The film only relaxes about the defect, and isn't melted or annealed with it, so an impurity that was there during growth may be bonded otherwise. Our plane-wave PAW DFT code relaxed each charge at fixed volume and spin, first in r²SCAN (500 eV) from distorted starts and from the neighbouring charges' structures, and then in HSE06 (450 eV) from the best of those, at the k-point (¼, ¼, ¼), with Γ too for the band edges. Spin–orbit coupling and zero-point motion are left out. Charged cells have Kumagai and Oba's correction, and vertical levels that of Gake et al., both in our own code, with the film's dielectric constants from perturbation theory in r²SCAN, at Γ in one to three of its cells.", "known_error": "In our tests, mostly on vacancies, H and main-group guests in oxides and nitrides, a site's thermodynamic level in HSE06 moved by 0.05 eV in VASP at the same structures (root mean square), by 0.2 in a cell four times as large, and by 0.2 with 60% more starts, which moved a mean of six sites by 0.1. Most hardly moved, and a few by 1 eV or more. Those starts moved HSE06's vertical levels by 0.4 eV, and formation energies in both HSE06 and r²SCAN by 0.2, apart from two sites in Si₃N₄. Where we compared them, HSE06's gaps of such cells lay from about 1.5 eV under measured ones (SiO₂ and AlN) to about 1 over (Nb₂O₅), so whether a level near an edge is in a real film's gap isn't settled.", "check_against_measurements": "In HSE06, eleven vertical levels in amorphous oxides were 0.9 eV from measured absorption, photoemission and detrapping energies (root mean square), which misses our bar of 0.6, though an absorption also has the attraction that these leave out. The error in a change was 1.2 eV, against 2.1 for predicting none. HSE06's thermodynamic levels in two silicate glasses failed against redox potentials in melts: under 80% of pairs were in order, and changes were worse than predicting none. A melt compensates each charge and these cells don't, and the errors follow the defect's charge, by about 1 eV for each unit.", "definitions": "A level is the Fermi level at which two relaxed charges are equal in energy, whatever barrier lies between them. A vertical level keeps the atoms of its first charge, and has no attraction between electron and hole. Each method's edges are its own highest filled and lowest empty levels of the same cell with nothing added. They can be tail states, and they and the film's own traps can lie on the miscoordinated atoms that a fast quench leaves. U is the level at which a charge gains an electron less that at which it loses one. It is given only at sites where every carrier is on or beside the defect, and the spin on the Ni changes in both steps with no bond between anions made or broken, so its mean needn't be the difference of the mean levels. A carrier counts as spread if under about half of it lies in a sphere of 15 atoms' volume. So small a cell can't hold a shallow, hydrogen-like state. A state with no unpaired electron is spin-restricted. Each method has its own state of each charge, which is the lowest that it found, except that one with a spread carrier has to be 0.7 eV lower to count, and one with a carrier trapped elsewhere 0.5 eV. Charges that weren't tried can be lower, as the film itself can trap further carriers. A bond is any contact within 0.45 Å of the covalent radii's sum that no third atom bridges at over 80°. Formation energies have the Fermi level at the method's own valence edge, and exchange atoms with fcc Ni and tetragonal In. They leave out what the glass itself gained, where undoing the defect shows a gain. If the Ni held all the change, its formal valence would be the charge plus 3. An atom's spin or share is that in its Voronoi cell.", "charges_tried": ["+1", "0", "−1", "−2"], "site": "1 of 6", "place_angstrom": [2.75, 7.51, -0.29], "bonds_of_the_In_that_was_there_in_r2scan": "O at 2.14, O at 2.16, O at 2.17, O at 2.17, O at 2.19, O at 2.26 Å", "the_host_cells_atoms_by_number_of_bonds_in_r2scan": {"Ga": {"4": 6, "5": 8, "6": 1}, "In": {"5": 6, "6": 9}, "O": {"2": 1, "3": 20, "4": 38, "5": 1}, "Zn": {"4": 11, "5": 3, "6": 1}}, "structure_before_relaxing_made_from_the_r2scan_host": {"lattice_angstrom": [[10.942, -0.154, -0.306], [-0.154, 10.827, 0.158], [-0.302, 0.157, 10.75]], "positions_angstrom": {"Ga1": [3.92, 10.62, 8.98], "Ga2": [4.67, 2.75, 1.48], "Ga3": [8.18, 0.43, 5.32], "Ga4": [5.01, 9.77, 6.33], "Ga5": [0.41, 10.18, 9.8], "Ga6": [4.98, 7.7, 8.51], "Ga7": [7.88, 6.59, 10.1], "Ga8": [2.89, 10.76, 1.01], "Ga9": [5.82, 5.01, 3.67], "Ga10": [0.45, 5.38, 10.34], "Ga11": [8.26, 3.6, 6.56], "Ga12": [8.92, 6.56, 2.73], "Ga13": [6.26, 7.88, 3.9], "Ga14": [7.44, 6.81, 6.64], "Ga15": [8.37, 9.06, 1.46], "In16": [-0.2, 1.94, 5.29], "In17": [5.55, 2.37, 5.08], "In18": [5.66, 10.84, 2.97], "In19": [5.35, 5.43, 0.11], "In20": [1.69, 7.91, 7.05], "In21": [1.86, 0.28, 6.72], "In22": [2.35, 1.67, 3.27], "In23": [3.07, 6.03, 2.58], "In24": [0.12, 4.09, 2.6], "In25": [2.45, 4.02, 5.53], "In26": [0.57, 8.9, 2.4], "In27": [7.82, 9.44, 8.82], "In28": [8.68, 3.73, 10.2], "In29": [10.15, 1.23, 0.97], "O30": [9.84, 9.07, 9.24], "O31": [10.08, 5.34, 3.38], "O32": [4.79, 6.64, 4.02], "O33": [7.09, 9.92, 10.76], "O34": [3.82, 6.34, 9.24], "O35": [3.52, 3.52, 7.54], "O36": [9.29, 3.31, 8.1], "O37": [1.39, 9.42, 11.23], "O38": [9.79, 8.13, 3.26], "O39": [4.58, 4.26, 5.17], "O40": [9.6, 5.67, 9.81], "O41": [1.33, 4.12, 9.21], "O42": [6.87, 3.57, 4.03], "O43": [8.33, 0.29, 7.45], "O44": [0.33, 1.56, 7.42], "O45": [2.93, 1.9, 1.26], "O46": [1.66, 6.07, 0.93], "O47": [4.3, 7.04, 1.15], "O48": [4.81, 9.42, 4.46], "O49": [6.53, 3.07, 7.01], "O50": [3.78, 11.0, 7.17], "O51": [2.11, 4.25, 3.4], "O52": [8.77, 2.26, 5.42], "O53": [2.21, -0.34, 2.62], "O54": [9.93, 10.03, 1.48], "O55": [2.04, 1.89, 5.3], "O56": [8.43, 5.36, 6.09], "O57": [6.29, 0.52, 5.81], "O58": [7.02, 4.96, 10.36], "O59": [2.82, 0.84, 9.75], "O60": [5.72, 6.28, 7.21], "O61": [6.14, 7.41, 10.08], "O62": [4.22, 3.69, 10.53], "O63": [6.76, 8.94, 2.45], "O64": [2.45, 5.96, 6.43], "O65": [1.06, 6.87, 9.0], "O66": [7.18, 8.17, 5.47], "O67": [4.83, 4.52, 2.15], "O68": [5.95, 9.24, 7.88], "O69": [6.26, 1.79, 1.43], "O70": [7.18, 6.3, 3.23], "O71": [4.48, 1.68, 3.42], "O72": [1.47, 9.47, 5.53], "O73": [0.13, 1.08, 10.25], "O74": [8.47, 7.42, 11.72], "O75": [7.66, 0.65, 3.5], "O76": [-0.36, 7.47, 6.56], "O77": [9.75, 10.63, 5.23], "O78": [3.97, 8.96, 9.68], "O79": [1.44, 9.65, 8.36], "O80": [11.18, 1.84, 2.84], "O81": [5.44, 1.08, 9.13], "O82": [4.58, 10.18, 1.33], "O83": [0.31, 4.06, 5.92], "O84": [2.0, 7.68, 3.3], "O85": [8.15, 7.33, 8.29], "O86": [9.11, 3.06, 1.6], "O87": [3.84, 8.24, 6.88], "O88": [8.72, 1.49, -0.64], "O89": [0.32, 3.55, 0.58], "Zn90": [0.23, 3.51, 7.78], "Zn91": [1.79, 2.4, -0.31], "Zn92": [9.68, 1.3, 8.42], "Zn93": [5.19, 4.44, 7.19], "Zn94": [7.72, 2.47, 2.73], "Zn95": [6.65, 0.99, 10.67], "Zn96": [2.66, 5.19, 8.29], "Zn97": [6.65, 1.21, 7.69], "Zn98": [10.31, 8.85, 5.02], "Zn99": [5.57, 8.6, 0.63], "Zn100": [10.29, 5.62, 5.32], "Zn101": [4.0, 2.49, 9.1], "Zn102": [2.89, 9.17, 4.14], "Zn103": [4.2, 6.64, 5.83], "Zn104": [10.15, 7.34, 8.29], "Ni105": [2.75, 7.51, -0.29]}}, "gap_in_hse06_ev": 2.77, "gap_in_r2scan_ev": 1.57, "levels": [{"charges": "+1/0", "above_valence_edge_in_hse06_ev": 0.64, "below_conduction_edge_in_hse06_ev": 2.13, "above_valence_edge_in_r2scan_ev": 0.43}, {"charges": "0/−1", "above_valence_edge_in_hse06_ev": 1.6, "below_conduction_edge_in_hse06_ev": 1.16, "above_valence_edge_in_r2scan_ev": 1.14}, {"charges": "−1/−2", "above_valence_edge_in_hse06_ev": null, "below_conduction_edge_in_hse06_ev": null, "notes_on_hse06": ["Here there is no value, as a carrier is spread over the cell at charge −2."]}], "vertical_levels": [{"from_charge": "+1", "to_charge": "0", "above_valence_edge_in_hse06_ev": 1.89, "below_conduction_edge_in_hse06_ev": 0.88}, {"from_charge": "0", "to_charge": "−1", "above_valence_edge_in_hse06_ev": 3.01, "below_conduction_edge_in_hse06_ev": -0.24, "notes_on_hse06": ["Here it lies within the conduction band."]}, {"from_charge": "−1", "to_charge": "0", "above_valence_edge_in_hse06_ev": 0.4, "below_conduction_edge_in_hse06_ev": 2.37}], "u_by_charge_in_hse06_ev": {"0": 0.97}, "states_in_hse06": [{"charge": "+1", "unpaired_electrons": 0, "carriers": "on or beside the defect", "lowest_of_the_charges_tried_at_fermi_levels": "below 0.64 eV", "formation_energy_in_r2scan_ev": 2.03, "correction_included_in_hse06_ev": 0.03, "bonds_of_the_added_Ni": "O at 1.83, O at 1.86, O at 1.87, O at 1.89, O at 1.96, O at 2.06 Å", "other_minima": [{"uncorrected_energy_over_this_in_hse06_ev": 0.26, "unpaired_electrons": 2}, {"uncorrected_energy_over_this_in_hse06_ev": 0.68, "unpaired_electrons": 4}], "unpaired_electrons_tried_in_either_method": [0, 2, 4], "starts": {"HSE06": 3, "r²SCAN": 19}, "largest_force_ev_per_angstrom": 0.019, "relaxed_positions_of_atoms_that_moved_over_0.15_angstrom": {"Ga1": [4.04, 10.5, 8.94], "Ga10": [0.49, 5.53, 10.29], "Ga14": [7.32, 6.78, 6.74], "O34": [3.62, 6.38, 9.48], "O37": [1.52, 9.18, 11.16], "O40": [9.65, 5.8, 9.69], "O46": [1.92, 6.22, 0.7], "O47": [4.15, 7.19, 1.05], "O59": [2.89, 0.7, 9.71], "O60": [5.63, 6.19, 7.39], "O65": [1.22, 7.11, 9.11], "O66": [6.77, 8.17, 5.67], "O68": [5.81, 9.34, 8.1], "O70": [7.14, 6.35, 3.39], "O78": [3.78, 8.8, 9.66], "O79": [1.33, 9.71, 8.25], "O89": [0.33, 3.8, 0.62], "Zn91": [1.7, 2.51, -0.2], "Ni105": [2.88, 7.41, -0.31]}}, {"charge": "0", "unpaired_electrons": 1, "carriers": "on or beside the defect", "lowest_of_the_charges_tried_at_fermi_levels": "above 0.64 eV and below 1.60 eV", "formation_energy_in_r2scan_ev": 2.46, "bonds_of_the_added_Ni": "O at 1.84, O at 1.86, O at 1.96, O at 1.98, O at 2.05 Å", "atoms_with_most_spin": [{"atom": "Ni105", "spin": 0.98}, {"atom": "O34", "spin": 0.11, "from_the_added_atom_angstrom": 2.1, "bonds": "Zn at 1.89, Ga at 1.94, Ni at 2.05, In at 2.13 Å"}], "other_minima": [{"uncorrected_energy_over_this_in_hse06_ev": 0.37, "unpaired_electrons": 3}], "unpaired_electrons_tried_in_either_method": [1, 3], "starts": {"HSE06": 4, "r²SCAN": 14}, "largest_force_ev_per_angstrom": 0.017, "relaxed_positions_of_atoms_that_moved_over_0.15_angstrom": {"Ga1": [3.72, 10.49, 8.98], "O40": [9.68, 5.78, 9.73], "O46": [1.95, 6.13, 0.73], "O47": [4.22, 7.08, 1.02], "O65": [1.24, 7.05, 9.11], "O78": [3.84, 8.81, 9.67], "O81": [5.35, 0.95, 9.12], "O89": [0.33, 3.74, 0.6], "Ni105": [2.94, 7.28, -0.31]}}, {"charge": "−1", "unpaired_electrons": 2, "carriers": "on or beside the defect", "lowest_of_the_charges_tried_at_fermi_levels": "above 1.60 eV", "formation_energy_in_r2scan_ev": 3.6, "correction_included_in_hse06_ev": 0.23, "bonds_of_the_added_Ni": "O at 2.06, O at 2.08, O at 2.08, O at 2.13, O at 2.18, O at 2.29 Å", "atoms_with_most_spin": [{"atom": "Ni105", "spin": 1.74}], "unpaired_electrons_tried_in_either_method": [0, 2], "starts": {"HSE06": 2, "r²SCAN": 12}, "largest_force_ev_per_angstrom": 0.012}, {"charge": "−2", "unpaired_electrons": 3, "carriers": "some spread over the cell", "bonds_of_the_added_Ni": "O at 2.05, O at 2.07, O at 2.08, O at 2.14, O at 2.18, O at 2.27 Å", "atoms_with_most_spin": [{"atom": "Ni105", "spin": 1.74}], "other_minima": [{"uncorrected_energy_over_this_in_hse06_ev": 0.04, "unpaired_electrons": 1}], "unpaired_electrons_tried_in_either_method": [1, 3], "starts": {"HSE06": 5, "r²SCAN": 13}, "largest_force_ev_per_angstrom": 0.014}]}